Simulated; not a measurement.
{"material": "amorphous Nb₀.₇Mg₀.₃O₂.₀₅ on monolayer MoS₂", "family": "amorphous insulators on monolayer channels", "design": {"channel": "MoS2", "host": "Nb", "guest": "Mg", "share": 0.3, "nitrogen": 0}, "what": "one cell of amorphous Nb₀.₇Mg₀.₃O₂.₀₅", "formula": "Mg10Nb24O70", "method": "Quenched from the melt with the learned potential PET-MAD, which also gave the vibrations, and relaxed with its cell in r²SCAN (our DFT code). The gap with vibrations is from one snapshot, so its difference from the gap at rest is noisy. A gap is at Γ. It passes over one filled level for every 20 anions, and up to as many empty ones that are spread over fewer than ten atoms. The number of empty levels that are passed over is 0 in r²SCAN, 0 in HSE06, and in dielectric-dependent PBE0 0 at rest and 1 in the snapshot. So those four gaps may not all end on the same level. With no empty level passed over in each, and the same filled ones, the gaps would be 3.40, 4.46, 5.20 and 4.88 eV. Our DFT code is version 0.2.0, and VASP is version 6.6.1, in our patched build r10. PET-MAD gives forces in two ways, as the gradient of its energy and by a quicker direct prediction, which needn't agree with it. This cell was quenched with the gradient, and the glasses in the method's own check against measurements with the direct forces. The optical permittivity is from r²SCAN in VASP.", "check_against_measurements": {"summary": "This method failed its check, against 20 barriers for holes by photoemission on MoS₂ and WS₂ of one or more layers. A change of insulator was 1.31 eV off (root mean square), where 0.5 was allowed and predicting no change gives 1.28. The values were 1.0 eV off, and the worst, one each of TiO₂ and ZnO, 2.5 eV. Three changes of channel on silica were 0.95 eV off, against 0.57. Six conduction edges by internal photoemission were from 0.4 eV too low to 1.4 eV too high. These figures are from before hydrogen was tethered to the anions in the melt. The channel's gap, which the barrier for electrons subtracts, is unchecked, as are the density, the permittivity and the bonds.", "properties": {}}, "caveats": ["By our own rule, a cell is partly crystallised if its cations' strongest Bragg peak is over half a perfect crystal's. Glassy ones have 0.15 to 0.4 of it, and some lie between.", "The hybrid's gaps of these glasses can miss those of real films by about 2 eV either way. Silica's is 9.9 eV against a measured 8.9 (Afanas'ev and Stesmans, 2000)."], "quench_ps": 14.7, "partly_crystallised": false, "density_g_cm3": 4.081, "optical_permittivity_zz": 4.04, "gap_ev": {"r2scan": 3.402, "hse06": 4.458, "dielectric_dependent_pbe0": 5.202, "dielectric_dependent_pbe0_with_vibrations": 5.028}, "cations": {"Mg": {"anions_around": 4.9, "median_bond_angstrom": 2.031}, "Nb": {"anions_around": 5.458, "median_bond_angstrom": 1.959}}, "largest_force_left_ev_angstrom": 0.043, "structure_from_learned_potential": {"lattice_angstrom": [[11.41, 0.0, 0.0], [0.0, 11.41, 0.0], [0.0, 0.0, 11.41]], "sites_fractional": [["O", 0.9934, 0.3609, 0.3444], ["O", 0.4393, 0.492, 0.8997], ["O", 0.1697, 0.8225, 0.2946], ["O", 0.2498, 0.2928, 0.7679], ["O", 0.4196, 0.6723, 0.606], ["O", 0.9205, 0.833, 0.3799], ["O", 0.8409, 0.57, 0.0559], ["O", 0.0791, 0.6202, 0.3963], ["Nb", 0.2361, 0.3499, 0.6076], ["O", 0.4102, 0.2968, 0.209], ["Nb", 0.3653, 0.6169, 0.0119], ["O", 0.2742, 0.1491, 0.3628], ["O", 0.7554, 0.9642, 0.181], ["Nb", 0.1829, 0.389, 0.0713], ["Nb", 0.551, 0.0293, 0.7129], ["O", 0.3709, 0.2751, 0.553], ["Mg", 0.3124, 0.1053, 0.535], ["O", 0.5292, 0.426, 0.6827], ["O", 0.3178, 0.0682, 0.1273], ["O", 0.0784, 0.9434, 0.5218], ["Mg", 0.4729, 0.3579, 0.0368], ["Nb", 0.488, 0.9313, 0.4273], ["Nb", 0.4115, 0.1325, 0.2344], ["O", 0.6317, 0.1669, 0.6399], ["O", 0.5607, 0.1128, 0.1577], ["O", 0.3036, 0.7142, 0.1398], ["Nb", 0.7816, 0.8179, 0.3004], ["O", 0.3261, 0.6801, 0.8161], ["O", 0.762, 0.1675, 0.3784], ["O", 0.1981, 0.888, 0.7753], ["Mg", 0.0379, 0.77, 0.5154], ["O", 0.8006, 0.1093, 0.007], ["O", 0.4013, 0.9415, 0.2887], ["O", 0.8259, 0.5196, 0.7342], ["Nb", 0.8875, 0.9718, 0.0786], ["O", 0.9665, 0.8672, 0.961], ["Mg", 0.6224, 0.1052, 0.9965], ["O", 0.4333, 0.5191, 0.1183], ["O", 0.5709, 0.6562, 0.7693], ["Mg", 0.6664, 0.0687, 0.2843], ["O", 0.3043, 0.3088, 0.9968], ["O", 0.208, 0.4846, 0.2107], ["O", 0.4941, 0.2032, 0.924], ["Nb", 0.4446, 0.541, 0.7437], ["Nb", 0.1185, 0.9578, 0.9028], ["Mg", 0.5379, 0.3034, 0.5688], ["Mg", 0.3802, 0.4522, 0.2778], ["O", 0.0289, 0.1213, 0.3851], ["O", 0.499, 0.7424, 0.9851], ["O", 0.063, 0.4292, 0.6125], ["Nb", 0.4724, 0.6297, 0.4573], ["O", 0.1914, 0.3775, 0.4363], ["Nb", 0.3399, 0.1941, 0.8619], ["Nb", 0.2999, 0.7879, 0.6913], ["O", 0.641, 0.3888, 0.0352], ["O", 0.6337, 0.6109, 0.5226], ["O", 0.0285, 0.0409, 0.7483], ["O", 0.9828, 0.6539, 0.8774], ["O", 0.4019, 0.107, 0.7178], ["O", 0.865, 0.3092, 0.1053], ["O", 0.1399, 0.2587, 0.1824], ["O", 0.0188, 0.0882, 0.9795], ["Nb", 0.9286, 0.2276, 0.969], ["Mg", 0.9142, 0.3794, 0.6954], ["O", 0.9956, 0.9927, 0.1865], ["O", 0.5162, 0.4793, 0.3917], ["O", 0.7371, 0.6679, 0.3189], ["O", 0.461, 0.8715, 0.761], ["O", 0.6225, 0.9814, 0.8587], ["Mg", 0.0488, 0.9511, 0.3447], ["Nb", 0.1957, 0.664, 0.2675], ["O", 0.7487, 0.7665, 0.8514], ["O", 0.2233, 0.5365, 0.9893], ["O", 0.0666, 0.6589, 0.1375], ["O", 0.8507, 0.0341, 0.5683], ["O", 0.6939, 0.3548, 0.511], ["O", 0.3632, 0.9294, 0.5395], ["Nb", 0.9513, 0.6953, 0.0371], ["O", 0.1557, 0.1814, 0.5779], ["O", 0.8544, 0.7935, 0.1319], ["Nb", 0.1313, 0.2356, 0.3429], ["O", 0.3237, 0.6079, 0.3634], ["Nb", 0.5785, 0.7926, 0.8545], ["O", 0.3036, 0.4884, 0.6542], ["O", 0.19, 0.884, 0.019], ["O", 0.9128, 0.247, 0.583], ["O", 0.0513, 0.3527, 0.9826], ["O", 0.5032, 0.7627, 0.3801], ["Nb", 0.7641, 0.4343, 0.1187], ["Nb", 0.7083, 0.4976, 0.433], ["Nb", 0.7739, 0.1736, 0.5337], ["Nb", 0.028, 0.4713, 0.4524], ["O", 0.9224, 0.7353, 0.6363], ["Mg", 0.285, 0.897, 0.1651], ["O", 0.8685, 0.5163, 0.4788], ["O", 0.8809, 0.2761, 0.8296], ["O", 0.5119, 0.0968, 0.3986], ["O", 0.7206, 0.4378, 0.2733], ["O", 0.6645, 0.9128, 0.3733], ["Nb", 0.8603, 0.6701, 0.7642], ["O", 0.5906, 0.9429, 0.5886], ["Nb", 0.0197, 0.0758, 0.5952], ["O", 0.1897, 0.7314, 0.5972], ["O", 0.2385, 0.0808, 0.9031]]}, "structure_after_r2scan": {"lattice_angstrom": [[11.323, 0.145, 0.043], [0.145, 11.32, 0.405], [0.043, 0.405, 11.422]], "sites_fractional": [["O", 0.9809, 0.3665, 0.33], ["O", 0.4704, 0.5052, 0.9053], ["O", 0.1707, 0.8151, 0.2887], ["O", 0.2867, 0.3201, 0.7548], ["O", 0.4229, 0.6707, 0.6205], ["O", 0.927, 0.8309, 0.3951], ["O", 0.8221, 0.5779, 0.0748], ["O", 0.0762, 0.6083, 0.3822], ["Nb", 0.245, 0.3421, 0.5911], ["O", 0.4094, 0.2878, 0.201], ["Nb", 0.3663, 0.6223, 0.0022], ["O", 0.2579, 0.1383, 0.3409], ["O", 0.8002, 0.9924, 0.2294], ["Nb", 0.173, 0.3997, 0.0521], ["Nb", 0.5521, 0.0286, 0.7132], ["O", 0.3786, 0.2579, 0.5402], ["Mg", 0.3188, 0.1002, 0.5059], ["O", 0.5115, 0.4435, 0.6794], ["O", 0.3295, 0.065, 0.1067], ["O", 0.0815, 0.9427, 0.525], ["Mg", 0.4737, 0.3621, 0.0363], ["Nb", 0.4806, 0.9028, 0.4253], ["Nb", 0.4111, 0.1218, 0.225], ["O", 0.6339, 0.1711, 0.6513], ["O", 0.567, 0.0978, 0.1607], ["O", 0.2983, 0.7142, 0.1247], ["Nb", 0.7927, 0.8187, 0.3101], ["O", 0.3568, 0.6793, 0.8202], ["O", 0.7315, 0.1802, 0.3914], ["O", 0.2109, 0.8871, 0.7777], ["Mg", 0.0207, 0.7787, 0.5458], ["O", 0.804, 0.118, 0.0191], ["O", 0.3938, 0.9292, 0.2863], ["O", 0.8255, 0.5073, 0.7503], ["Nb", 0.9033, 0.9848, 0.0954], ["O", 0.9684, 0.8791, 0.9704], ["Mg", 0.6293, 0.1147, 0.9999], ["O", 0.4251, 0.514, 0.1154], ["O", 0.6372, 0.6696, 0.7784], ["Mg", 0.6617, 0.0663, 0.3012], ["O", 0.3018, 0.3172, 0.9891], ["O", 0.1926, 0.4773, 0.1937], ["O", 0.4976, 0.2116, 0.9272], ["Nb", 0.497, 0.576, 0.7547], ["Nb", 0.1193, 0.9662, 0.8956], ["Mg", 0.5351, 0.3243, 0.5617], ["Mg", 0.3692, 0.4369, 0.2712], ["O", 0.0189, 0.1221, 0.3824], ["O", 0.5086, 0.7475, 0.9987], ["O", 0.0763, 0.4141, 0.6057], ["Nb", 0.4315, 0.585, 0.4711], ["O", 0.1846, 0.3587, 0.4154], ["Nb", 0.3437, 0.2047, 0.8667], ["Nb", 0.2992, 0.7923, 0.6793], ["O", 0.6432, 0.3814, 0.0542], ["O", 0.6126, 0.5941, 0.5185], ["O", 0.0222, 0.0344, 0.7459], ["O", 0.9638, 0.6533, 0.8813], ["O", 0.408, 0.1022, 0.734], ["O", 0.8738, 0.3152, 0.1059], ["O", 0.1216, 0.2572, 0.1569], ["O", 0.02, 0.0968, 0.9775], ["Nb", 0.9303, 0.2388, 0.9636], ["Mg", 0.9125, 0.3811, 0.6777], ["O", 0.031, 0.9914, 0.1831], ["O", 0.4961, 0.4473, 0.4108], ["O", 0.7592, 0.6619, 0.3383], ["O", 0.4927, 0.8614, 0.7663], ["O", 0.6296, 0.986, 0.8737], ["Mg", 0.0569, 0.9495, 0.3496], ["Nb", 0.1844, 0.6618, 0.249], ["O", 0.7671, 0.7675, 0.9101], ["O", 0.2235, 0.5483, 0.9724], ["O", 0.0512, 0.67, 0.1266], ["O", 0.8512, 0.0357, 0.571], ["O", 0.7061, 0.3602, 0.5334], ["O", 0.3511, 0.9117, 0.5484], ["Nb", 0.9266, 0.7078, 0.0285], ["O", 0.1664, 0.1734, 0.5793], ["O", 0.8395, 0.8119, 0.1409], ["Nb", 0.1166, 0.2349, 0.3185], ["O", 0.3167, 0.5917, 0.3402], ["Nb", 0.6027, 0.8116, 0.8846], ["O", 0.3058, 0.4918, 0.5563], ["O", 0.1977, 0.8929, 0.012], ["O", 0.9223, 0.2455, 0.5729], ["O", 0.0443, 0.3702, 0.9575], ["O", 0.4681, 0.7395, 0.4051], ["Nb", 0.7629, 0.4307, 0.1356], ["Nb", 0.7201, 0.5062, 0.4413], ["Nb", 0.771, 0.1808, 0.541], ["Nb", 0.0311, 0.4596, 0.4426], ["O", 0.8883, 0.7384, 0.6497], ["Mg", 0.2841, 0.8971, 0.1581], ["O", 0.8783, 0.5074, 0.5032], ["O", 0.8786, 0.2714, 0.8193], ["O", 0.4878, 0.0805, 0.3903], ["O", 0.7143, 0.4374, 0.2914], ["O", 0.6493, 0.892, 0.3681], ["Nb", 0.8275, 0.6604, 0.7763], ["O", 0.5739, 0.9599, 0.5762], ["Nb", 0.0221, 0.0792, 0.5912], ["O", 0.179, 0.7251, 0.6139], ["O", 0.2229, 0.1011, 0.8833]]}, "run_times": ["r²SCAN and HSE06 on the channel in our DFT code, 2 runs (3 to 12 atoms): 8 to 30 s each on 16 vCPUs (AMD EPYC, Intel Xeon).", "melt and quench of the film with PET-MAD, 16 runs (125 atoms): 2,096 to 6,480 s each on 4 vCPUs (AMD EPYC).", "relaxation of the sheet on the film with PET-MAD and D3, 16 runs (161 atoms): 483 to 1,402 s each on 4 vCPUs (AMD EPYC).", "r²SCAN+rVV10 relaxation of the stack in our DFT code, 16 runs (161 atoms): 61 to 208 s each on 16 vCPUs (AMD EPYC, Intel Xeon).", "melt, quench and vibrations of the glass with PET-MAD, on its energy's gradient, 6 runs (104 atoms): 3,598 to 3,818 s each on 4 vCPUs (AMD EPYC).", "r²SCAN relaxation of the glass in our DFT code, 6 runs (104 atoms): 143 to 731 s each on 16 vCPUs (AMD EPYC, Intel Xeon).", "levels of the glass in our DFT code, once with HSE06 and twice with dielectric-dependent PBE0, 6 runs (104 atoms): 203 to 387 s each on 16 vCPUs (AMD EPYC, Intel Xeon)."]}